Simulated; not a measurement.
{"formula": "Sc4PtIn3", "space_group": "P4/mmm", "property": "Bader charges", "method": {"name": "r²SCAN, with Bader's analysis of the density", "program": "our DFT code", "known_error": "In our tests on over 100 crystals, our DFT code's and VASP's mean charges of an element differed by 0.01 e in the median, and by about 0.3 e at most, in perchlorates, where our DFT code's match a calculation with all the electrons."}, "notes": ["Sites are numbered by element in the order of the structure's list, and are given only where an element's atoms differ by 0.05 e or more.", "A Bader charge is not an oxidation state: in a salt it's usually smaller, and in an alloy it also counts how the atoms share the space.", "Our own script averages the atoms' charges, and gives any maximum of the density on a bond between two like atoms of a non-metal or metalloid to those atoms.", "Electrons between the atoms, as in an electride, count as an atom's unless the density has a maximum there.", "The values leave out spin–orbit coupling.", "The remaining notes are on the crystal's structure and ground state.", "r²SCAN can give a metal moments that are too large, or that the real one lacks, and can choose the wrong order."], "caution": "The crystal's structure or ground state is in some doubt; see the notes after the results.", "structure": {"cell": {"a": 3.254, "c": 16.111}, "sites": [["Sc", "2g", 0, 0, 0.101], ["Sc", "2g", 0, 0, 0.3671], ["Pt", "1c", 0.5, 0.5, 0], ["In", "1d", 0.5, 0.5, 0.5], ["In", "2h", 0.5, 0.5, 0.2358]], "relaxed_in": "r²SCAN", "starting_structure": "a calculated one from the Alexandria database"}, "values": {"mean_charges_e": {"Sc": 1.4, "Pt": -1.93, "In": -1.23}, "charges_of_unlike_sites_e": {"Sc1": 1.53, "Sc2": 1.27, "In1": -1.26, "In2": -1.21}, "mean_basin_volumes_Å3": {"Sc": 12.7, "Pt": 26.9, "In": 30.9}}, "ground_state": {"method": "r²SCAN", "program": "our DFT code", "energy_above_hull_meV_per_atom": 42, "magnetic_order": "antiferromagnetic", "kind_of_order_is_decided_in_this_method": false}, "notes_on_the_results": {"notes": ["The remaining notes are on the crystal's structure and ground state.", "The magnetic order is undecided, since the lowest states are too close to rank with confidence."]}, "run_times": {"this_property": ["Our DFT code, r²SCAN single point with Bader charges (16 atoms, 242 k-points, spin-polarised): 41 s on 16 vCPUs (AMD EPYC)."]}}